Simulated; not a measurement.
{"formula": "CuFeSe2", "space_group": "P-42m", "property": "relaxed structure and ground state", "method": {"name": "vdW-DF3-opt2", "program": "VASP 6.6.1", "in_general": "The crystal is relaxed with density functional theory in VASP, a plane-wave PAW code, using vdW-DF3-opt2, a nonlocal van der Waals functional, with spin. DFT starts from a learned potential's guess (PET-MAD or PET-OMat) where that lies near the starting structure, and from the starting structure too where the guess goes far. A few collinear magnetic orders are tried wherever a moment survives, and the relaxation keeps the starting symmetry unless such an order lowers it. All this is at 0 K, for perfectly ordered crystals, without zero-point energy, spin–orbit coupling or a Hubbard U. VASP gives the energies, forces and stresses, and our own optimiser moves the atoms and the cell, with the stress corrected for the finite cutoff.", "caveats": ["This functional's exchange is a GGA's, which makes a magnetic insulator's gap far too narrow, or closes it. In our test rev-vdW-DF2 gave NiCl₂ 1.0 eV, where HSE06 gave 4.2.", "X-rays barely tell Cu from Fe. Here Fe is on two sites in equal numbers, as Mössbauer spectra show. The structure was published in P-42c, but lies within 0.1 Å of one in P-42m with half the cell."]}, "notes": ["This functional's exchange is a GGA's, which makes a magnetic insulator's gap far too narrow, or closes it. In our test rev-vdW-DF2 gave NiCl₂ 1.0 eV, where HSE06 gave 4.2."], "values": {"volume_Å3_per_atom": 20.19, "density_g_per_cm3": 5.7, "formation_energy_eV_per_atom": -0.249, "band_gap_eV": 0.21, "least_direct_gap_eV": 0.48, "magnetic_order": "antiferromagnetic", "net_spin_moment_μB_per_formula_unit": 0.0, "largest_atomic_spin_moment_μB": 2.63}, "structure": {"cell": {"a": 5.459, "c": 5.421}, "sites": [["Cu", "2e", 0.5, 0, 0], ["Fe", "1a", 0, 0, 0], ["Fe", "1c", 0, 0, 0.5], ["Se", "4n", 0.2514, 0.2514, 0.2645]], "relaxed_in": "vdW-DF3-opt2", "starting_structure": "a guess, made by exchanging Cu and Fe in an entry of the Crystallography Open Database", "before_relaxation": {"space_group": "P-42c", "cell": {"a": 5.53, "c": 11.049}, "sites": [["Fe", "2a", 0, 0, 0.25], ["Fe", "2e", 0, 0, 0], ["Cu", "4m", 0, 0.5, 0.0001], ["Se", "8n", 0.2487, 0.2597, 0.1254]]}}, "notes_on_the_results": {"notes": ["Relaxed CuFeSe₂: space group P-42m, 8 atoms in the primitive cell, 20.19 Å³ per atom, 5.70 g/cm³", "The crystal began in space group P-42c with 16 atoms in the primitive cell, and ended within 0.03 Å of this higher symmetry.", "Neighbours: Cu has 4 Se at 2.40 Å and 2 Fe at 2.73 Å [CuSe₄ tetrahedron]. Fe1 has 4 Se at 2.41 Å, 2 Fe at 2.71 Å and 4 Cu at 2.73 Å [FeSe₄ tetrahedron]. Fe2 has 4 Se at 2.32 Å and 2 Fe at 2.71 Å [FeSe₄ tetrahedron]. Se has 2 Fe at 2.32 and 2.41 Å and 2 Cu at 2.40 Å. The shortest Cu–Cu distance is 3.86 Å.", "DFT ends in this structure both from the starting structure and from a learned potential's guess.", "Formation energy: −0.249 eV per atom, from fcc Cu (space group Fm-3m), ferromagnetic bcc Fe (space group Im-3m) and trigonal Se (space group P3_121).", "Magnetism: antiferromagnetic, with no net moment. Spins are opposed in all of the Fe1–Fe2 pairs at 2.71 Å. The spins form alternating (112) layers, 2.2 Å apart. The moments within atomic spheres, whose radii are about 0.4 of each atom's shortest bond and so grow with it, are Fe2 ±2.58, Fe1 ±2.63 μB.", "This is the lowest state found from 23 collinear starts. On one structure close to the final one, rougher runs with fewer k-points give the states these energies in meV per Fe, by the share of pairs that are opposed: this order (all of Fe1–Fe2 at 2.71 Å, none of Fe2–Fe2 at 5.42 Å and all at 5.46 Å), −327; all of Fe1–Fe2 at 2.71 Å, none of Fe2–Fe2 at 5.42 Å and none at 5.46 Å, −312; half of Fe1–Fe2 at 2.71 Å, all of Fe2–Fe2 at 5.42 Å and all at 5.46 Å, −120; parallel, 0. With each relaxed and with the full k-points, this state lies 324 meV per Fe below parallel spins. The list leaves out further states, from −104 up.", "Band gap (vdW-DF3-opt2): 0.21 eV, indirect. The least direct gap is 0.48 eV. That is in the zone of the magnetic cell, which is twice as large as the crystal's primitive cell and folds its bands."]}, "run_times": {"this_calculation": ["The learned potential PET-OMat, first guess at the structure, which DFT may not use (16 atoms): 8 s on 4 vCPUs (Intel Xeon).", "VASP, vdW-DF3-opt2 single point, 29 runs: from 63 s (16 atoms, 72 k-points, light settings) to 3.4 h (32 atoms, 48 k-points, spin-polarised, light settings) on 32 vCPUs, summing to 7.1 h.", "The learned potential PET-OMat, finite-difference Hessian to precondition DFT's relaxation, 14 runs: from 7 s (16 atoms) to 10 s (32 atoms) on 4 vCPUs, summing to 2.0 min.", "VASP, vdW-DF3-opt2 relaxation, 14 runs (spin-polarised): from 12 min (16 atoms, 144 k-points, 3 steps) to 1.8 h (32 atoms, 36 k-points, 9 steps) on 32 vCPUs, summing to 7.4 h.", "VASP, vdW-DF3-opt2 single point with band energies (16 atoms, 72 k-points, bands at 86 k-points, spin-polarised): 7.8 min on 32 vCPUs (Intel Xeon).", "Together these used 469 vCPU-hours."]}}